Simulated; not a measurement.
{"formula": "CaNi2Sn2", "space_group": "C2/m", "property": "optical response and colour of a metal", "method": {"name": "r²SCAN", "program": "dft", "known_error": "In our tests on 21 metals, its reflectance near 633 nm missed the measured one by 4 percentage points in the median, but by 19 to 28 in copper, TiN and AuAl₂, and in an earlier test by 38 in VN."}, "notes": ["The spectrum is that of independent particles, without local fields or spin–orbit coupling. The free electrons' damping isn't calculated, but taken as 0.1 eV. The transitions between bands are smeared by 0.1 eV, and their lifetimes, which would smooth peaks and dips, are left out.", "A reflectance is a flat surface's at normal incidence, and the colour is that of its mirror reflection in daylight. They and ε are means over polarisations. The film is free-standing and has that mean ε, and the sunlight is AM1.5G. The sphere is far smaller than the wavelength, and a value for a range is a mean over photon energy. The dip is the lowest clear local minimum from 390 to 750 nm, and its place is only rough.", "The lowest plasmon is taken as the first energy at which ε₁ rises through zero with an ε₂ under 2, or under 5 if that zero is sharp. The strongest peak of energy loss can lie far higher. Over 8 eV ε₁ often grazes zero, so the plasmon can be many eV wide, and another zero could have counted. Its energy hasn't been tested against measurement."], "structure": {"cell": {"a": 10.608, "b": 4.232, "c": 4.704, "beta": 107.03}, "sites": [["Ca", "2a", 0, 0, 0], ["Ni", "4i", 0.2556, 0, 0.8513], ["Sn", "4i", 0.3512, 0, 0.4096]], "relaxed_in": "r²SCAN", "starting_structure": "a calculated one, made by putting other elements into a structure from the Materials Project or the Crystallography Open Database and relaxing it with the learned potential PET-OMat"}, "values": {"unscreened_plasma_energy_of_free_electrons_eV": 4.63, "least_unscreened_plasma_energy_over_polarisations_eV": 4.2, "polarisation_of_plasmon_and_onset": "in the direction in which the crystal conducts best", "lowest_plasmon_eV": 13.16, "interband_onset_eV": null, "reflectance_percent": {"450 nm": 38, "550 nm": 44, "633 nm": 54, "650 nm": 57}, "permittivity_at_633_nm": {"ε1": -4.8, "ε2": 8.9}, "dip_in_reflectance": {"wavelength_nm": 480, "reflectance_percent": 37}, "interband_ε2": {"0.5 eV": 63, "0.75 eV": 43, "1 eV": 30, "1.25 eV": 21, "1.5 eV": 15, "2 eV": 8.4, "3 eV": 11, "5 eV": 7.6}, "plasmonic_quality_−ε1/ε2_at_633_nm": 0.53, "colour_CIELAB": {"L*": 73, "a*": 6, "b*": 8, "C*": 10}, "sunlight_absorbed_by_an_opaque_piece_percent": 40, "daylight_through_a_10_nm_film_percent": 45, "width_of_hyperbolic_range_eV": 0.0, "absorption_of_a_small_sphere_in_water_um2_per_um3": {"400 to 700 nm": 23, "700 to 1350 nm": 6.7}, "mean_interband_ε2_from_800_to_2500_nm": 32}, "ground_state": {"method": "r²SCAN", "program": "dft", "energy_above_hull_meV_per_atom": 22, "magnetic_order": "none"}, "notes_on_the_results": {"notes": ["The free electrons' plasma energy is 4.63 eV (5.1 along b, 4.5 at 35° from a and 4.2 at 18° from c). The plasmon is given for light polarised in the direction in which the crystal conducts best. That polarisation's ε₁ first rises through zero at 2.59 eV, but with an ε₂ of 7.9 that is too damped to count as a plasmon. The lowest zero that is sharp, or has little loss, is the plasmon at 13.16 eV.", "Up to 8 eV, the mean ε₂ of the transitions between bands has a local peak of 11 at 3.1 eV. For light polarised in the direction in which the crystal conducts best, the ε₂ of the transitions between bands is already over 1 at 0.3 eV, the lowest energy that is looked at, so no onset is given. A clear window, in which it stays under 1 just above the plasmon, is looked for only where the plasmon lies under 5 eV.", "At 633 nm, by axis, ε is −8.3 + 8.2i at 20° from c, −4.8 + 10i along b and −1.1 + 8.3i at 37° from a. Depending on the polarisation, the reflectance runs from 43 to 65%, a contrast of 22 points.", "Between 0.5 and 5 eV, a small sphere of it in water absorbs with its most prominent peak at 2.39 eV, where its cross-section for each volume is 27 μm² per μm³ and ε is −2.0 + 6.3i for the polarisation that absorbs most. By 5 eV that cross-section has risen further, to 62. The sphere's plasmon needs ε₁ near −3.5 and a small ε₂.", "From 2.99 eV to 4.75 eV, ε₁ is negative for one polarisation and positive for another, and that is the widest of several such stretches. But to count as hyperbolic it has to be larger in size than ε₂ in both, and no such range is 0.05 eV wide. Within that stretch it comes nearest at 3.88 eV, where ε is −2.1 + 9.0i nearly perpendicular to the ab plane and 1.0 + 8.0i along b."]}, "run_times": {"this_property": ["r²SCAN single point with independent-particle optics (5 atoms, 675 k-points, 45 empty bands, k·p interpolation between the k-points): 33 min on 4 vCPUs (AMD EPYC)."]}}